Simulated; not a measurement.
{"formula": "KPrP4O12", "space_group": "P2_1", "property": "band gap", "method": {"name": "HSE06, without phonons or spin–orbit coupling", "program": "our DFT code"}, "notes": ["HSE06's band edges were sought on its k-mesh, at points where the ground state's bands lie at or near their edges, and where its own levels pointed to a narrower gap. So a place that symmetry doesn't fix is usually taken from those bands, and is only rough.", "Real 4f levels can lie within the gap, and absorb light below it.", "Coordinates of k are in the reciprocal axes of the conventional cell.", "The remaining notes are on the crystal's structure and ground state.", "Pr is calculated as trivalent, with its 4f electrons held in the core, so their moment and levels are left out. Its PAW file is pslibrary's, regenerated with an added f projector that was set by agreement with VASP.", "Pr's filled 4f level can really lie above the anions' bands, and narrow the gap greatly. Pr₂O₃'s measured optical gap is 3.9 eV (quoted by Boust et al., arXiv:2110.00400), while in our test HSE06 gave 5.3 with Pr's 4f shell frozen."], "structure": {"cell": {"a": 7.317, "b": 8.514, "c": 8.06, "beta": 92.02}, "sites": [["K", "2a", 0.2301, -0.0111, 0.2797], ["Pr", "2a", 0.2654, 0.3043, 0.7573], ["P", "2a", 0.0664, 0.9275, 0.9001], ["P", "2a", 0.1223, 0.5577, 0.3965], ["P", "2a", 0.3972, 0.7268, 0.8946], ["P", "2a", 0.4983, 0.9521, 0.6196], ["O", "2a", 0.039, 0.7113, 0.3495], ["O", "2a", 0.0442, 0.423, 0.2742], ["O", "2a", 0.0621, 0.3956, 0.9646], ["O", "2a", 0.1097, 0.5, 0.5697], ["O", "2a", 0.1848, 0.0681, 0.9253], ["O", "2a", 0.1869, 0.7737, 0.8698], ["O", "2a", 0.3304, 0.0512, 0.612], ["O", "2a", 0.3312, 0.5653, 0.3456], ["O", "2a", 0.417, 0.5674, 0.822], ["O", "2a", 0.4592, 0.7567, 0.0699], ["O", "2a", 0.4707, 0.3505, 0.5273], ["O", "2a", 0.4916, 0.3501, 0.2145]], "relaxed_in": "r²SCAN", "starting_structure": "a measured one from the Crystallography Open Database"}, "values": {"band_gap_eV": 7.39, "gap_type": "indirect, but nearly direct", "valence_top_at": "near k = (0.39, 0, 0.39)", "conduction_bottom_at": "Γ", "least_direct_gap_eV": 7.4, "least_direct_gap_at": "Γ"}, "ground_state": {"method": "r²SCAN", "program": "our DFT code", "energy_above_hull_meV_per_atom": 0, "band_gap_eV": 6.22, "magnetic_order_without_4f_moments": "none"}, "notes_on_the_results": {"on_the_method": {"known_error": "In our tests on 19 crystals other than halides to which it gave over 6 eV, HSE06 missed the measured gap, mostly an edge of absorption, by 0.65 eV on average, and was usually too narrow."}}, "run_times": {"this_property": ["Our DFT code, HSE06 single point with band energies (36 atoms, 16 k-points, bands at 5 k-points): 6.0 min on 16 vCPUs (AMD EPYC)."]}}